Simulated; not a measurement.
{"formula": "C21H14N2O", "space_group": "P2_1", "property": "refractive index and optical absorption", "method": {"name": "r²SCAN+rVV10 by independent particles, moved to HSE06's gap, without excitons, local fields, phonons or spin–orbit coupling", "program": "dft", "known_error": "In our tests on three crystals of molecules or rare-gas atoms the refractive index was 6 to 9% too high, partly because their relaxed cells are denser than the measured ones."}, "notes": ["Local fields, which are strong in a molecule or a molecular ion, would lower the index most along its bonds, and can halve the birefringence, though they hardly changed a carbonate's.", "The onsets rest on HSE06's gap, which is too narrow in such crystals, and leave out excitons, which lower a real edge and so take back much of that error, or reverse it. In our two tests, that gap lay 0.3 and 0.4 eV above the measured edge of absorption.", "The remaining notes are on the crystal's structure and ground state.", "In a crystal of molecules, the gap in r²SCAN+rVV10 was typically 35 to 45% narrower than by G₀W₀ in our tests."], "values": {"refractive_index_at_long_wavelengths": 1.91, "electronic_permittivity": 3.67, "refractive_index_at_589_nm": 2.02, "refractive_index_at_589_nm_by_polarisation": {"at 44° from a": 1.9, "along b": 1.93, "at 42° from c": 2.21}, "birefringence_at_long_wavelengths": 0.276, "birefringence_at_589_nm": 0.319, "abbe_number": 11, "onset_of_direct_absorption_at_1_per_μm_eV": 3.23, "onset_above_band_gap_eV": 0.02, "onset_of_direct_absorption_at_10_per_μm_eV": 3.34, "direct_absorption_at_589_nm_per_μm": 0, "efficiency_of_an_ideal_solar_cell_0.5_μm_thick_by_direct_absorption_percent": 2.4}, "structure": {"cell": {"a": 8.965, "b": 6.11, "c": 13.565, "beta": 91.81}, "sites": [["C", "2a", 0.0374, 0.0009, 0.2967], ["C", "2a", 0.0606, 0.6752, 0.4015], ["C", "2a", 0.0868, 0.1929, 0.5763], ["C", "2a", 0.1088, 0.1667, 0.2427], ["C", "2a", 0.1279, 0.8328, 0.3408], ["C", "2a", 0.1201, 0.5, 0.6897], ["C", "2a", 0.1303, 0.4978, 0.009], ["C", "2a", 0.1338, 0.4902, 0.9079], ["C", "2a", 0.1761, 0.3593, 0.6201], ["C", "2a", 0.2039, 0.6663, 0.0621], ["C", "2a", 0.2122, 0.6496, 0.8543], ["C", "2a", 0.2185, 0.6458, 0.7489], ["C", "2a", 0.2599, 0.1612, 0.229], ["C", "2a", 0.2826, 0.8296, 0.324], ["C", "2a", 0.283, 0.8217, 0.0126], ["C", "2a", 0.2911, 0.816, 0.9088], ["C", "2a", 0.3187, 0.7827, 0.7044], ["C", "2a", 0.3475, 0.9888, 0.2682], ["C", "2a", 0.3777, 0.9694, 0.8575], ["C", "2a", 0.3947, 0.9491, 0.7581], ["C", "2a", 0.3888, 0.5681, 0.5607], ["H", "2a", 0.0426, 0.3013, 0.2132], ["H", "2a", 0.0703, 0.3713, 0.0475], ["H", "2a", 0.0773, 0.3584, 0.8686], ["H", "2a", 0.1278, 0.5427, 0.4321], ["H", "2a", 0.1368, 0.0783, 0.5257], ["H", "2a", 0.1991, 0.6731, 0.1419], ["H", "2a", 0.3123, 0.2904, 0.1875], ["H", "2a", 0.3491, 0.7007, 0.3583], ["H", "2a", 0.3415, 0.9513, 0.0526], ["H", "2a", 0.367, 0.2501, 0.5508], ["H", "2a", 0.4142, 0.8823, 0.5745], ["H", "2a", 0.4349, 0.0988, 0.8985], ["H", "2a", 0.4661, 0.9838, 0.2549], ["H", "2a", 0.467, 0.0596, 0.7192], ["O", "2a", 0.4808, 0.5674, 0.4944], ["N", "2a", 0.3246, 0.3769, 0.59], ["N", "2a", 0.3505, 0.761, 0.6038]], "relaxed_in": "r²SCAN+rVV10", "starting_structure": "a measured one from the Crystallography Open Database"}, "ground_state": {"method": "r²SCAN+rVV10", "program": "dft", "energy_above_hull_meV_per_atom": 165, "magnetic_order": "none"}, "notes_on_the_results": {"notes": ["Every transition is moved up by 0.64 eV, which makes the least direct gap 3.23 eV, as in HSE06. That is also its band gap, to within 0.02 eV.", "The transition across r²SCAN+rVV10's least direct gap, at Γ, is weak: its Kane energy 2|p|²/m is 0.41 eV, as a mean over polarisations. The first transition at that point whose mean Kane energy is 1 eV or more lies 1.11 eV higher.", "Some polarisation reaches 1 per μm at 3.23 eV, and at 3.47 eV all of them do, a spread of 0.24 eV. The first polarisation lies along b and the last at 40° from c, 90° apart.", "Up to 10 eV, the mean ε₂, smoothed by 0.1 eV, has 6 peaks, of which the lowest in energy and the most prominent are 2.3 at 3.5 eV, 8.9 at 4.4 eV, 6.0 at 4.9 eV and 1.7 at 7.8 eV.", "The remaining notes are on the crystal's structure and ground state.", "Its volume ends 6% smaller than in the measured structure from which it began. The calculation leaves out thermal and zero-point expansion."]}, "run_times": {"this_property": ["HSE06 single point with band energies (76 atoms, 18 k-points, bands at 7 k-points): 75 s on 32 vCPUs (Intel Xeon).", "r²SCAN+rVV10 single point with independent-particle optics (76 atoms, 24 k-points, 12-point k-mesh for the optics, 295 bands, k·p interpolation between the k-points): 32 s on 16 vCPUs (AMD EPYC).", "r²SCAN+rVV10 single point with independent-particle optics (76 atoms, 24 k-points, 1 k-point for the optics, 106 empty bands): 1.8 min on 16 vCPUs (Intel Xeon).", "Together these used 78 vCPU-minutes."]}}